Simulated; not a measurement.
{"formula": "Zr3Ti", "space_group": "Imm2", "property": "relaxed structure and formation energy", "method": {"name": "r²SCAN", "program": "dft", "known_error": "On alloys and other crystals with few anions or none in our tests, it missed measured formation enthalpies by 0.05 eV per atom and volumes by 1.5% on average. Its competing phases and elements may have used any of our builds. Put on one zero, their energies agreed within 0.13 meV per atom in nine of ten, but about one magnetic run in fifty ended in another state."}, "notes": ["A learned potential took the relaxation's first steps, and DFT finished it. No distortion of lower symmetry was looked for, except any that an order of spins or orbitals brings, so the crystal may be unstable against one.", "The hull is built from a list of measured and predicted phases of these elements, in the same method. Most of those were relaxed by a learned potential and then loosely by DFT, which in a few left the potential's cell as it was.", "In our tests the cohesive energies of 22 transition metals missed by 0.4 eV per atom on average, and a compound carries its elements' errors in proportion.", "The states at the Fermi level are averaged over about 0.1 eV.", "A label such as Zr1 counts that element's sites, in the structure's order.", "The formation energy is relative to ω-Zr (lower in r²SCAN than its usual form) and ω-Ti (lower in r²SCAN than its usual form)."], "values": {"formation_energy_eV_per_atom": 0.061, "energy_above_hull_meV_per_atom": 61, "cohesive_energy_eV_per_atom": 5.38, "band_gap_eV": 0.0, "states_at_fermi_level_per_eV_per_atom": 0.93, "unenhanced_sommerfeld_coefficient_mJ_per_K2_per_mol_of_atoms": 2.19, "density_g_per_cm3": 6.07, "volume_Å3_per_atom": 21.99, "magnetic_order": "none", "dimensions_of_bonding": 3, "is_polar": true, "nearest_neighbours_Å": {"Zr–Ti": 3.07}, "neighbours": {"Zr1": "4 Ti (2 at 3.09 and 2 at 3.26 Å) and 8 Zr (2 at 3.10, 4 at 3.15 and 2 at 3.18 Å) [anticuboctahedron]", "Zr2": "3 Ti (2 at 3.07 and 1 at 3.15 Å) and 9 Zr (1 at 3.10, 2 at 3.15 and 6 at 3.18 Å) [anticuboctahedron]", "Ti": "10 Zr at 3.07 to 3.26 Å and 2 Ti at 3.18 Å [anticuboctahedron]"}, "lowest_mixture_of_other_formulas": [{"formula": "Zr", "share_of_atoms": 0.75}, {"formula": "Ti", "share_of_atoms": 0.25}], "energy_above_that_mixture_meV_per_atom": 61}, "measured": ["Measured on Ti0.25Zr0.75 (alloy, α (hcp), P63/mmc): band gap 0 eV (a metal, no gap)."], "structure": {"cell": {"a": 3.184, "b": 10.058, "c": 5.493}, "sites": [["Zr", "2a", 0, 0, 0], ["Zr", "4d", 0, 0.2435, 0.3455], ["Ti", "2b", 0, 0.5, 0.0174]], "relaxed_in": "r²SCAN", "before_relaxation": {"source": "a calculated one from the Alexandria database", "space_group": "Imm2", "cell": {"a": 3.181, "b": 10.107, "c": 5.454}, "sites": [["Zr", "2a", 0, 0, 0], ["Zr", "4d", 0, 0.2434, 0.3505], ["Ti", "2b", 0, 0.5, 0.017]]}}, "notes_on_the_results": {"notes": ["Another structure of this formula, one built by analogy with a form of HfZr₃, in space group P6_3/mmc, lies 18 meV per atom below the crystal. That structure has a formation energy of 0.043 eV per atom and 21.9 Å³ per atom, and is listed with 8 atoms in its primitive cell. On its own mesh of k-points, that structure's gap is zero in r²SCAN.", "No lower state came from starting with parallel or opposed spins."]}, "run_times": {"relaxation_and_ground_state": ["The learned potential PET-MAD, first guess at the structure, which DFT may not use (4 atoms): 11 s on 4 vCPUs (Intel Xeon).", "r²SCAN single point, 15 runs: from 5 s (4 atoms, 400 k-points, light settings) to 30 s (8 atoms, 216 k-points, spin-polarised, light settings) on 4 vCPUs, summing to 3.2 min.", "r²SCAN single point, 3 runs (8 atoms, spin-polarised): from 15 s (240 k-points, light settings) to 2.9 min (1,296 k-points) on 16 vCPUs (Intel Xeon), summing to 3.5 min.", "r²SCAN relaxation (4 atoms, 480 k-points, 5 steps): 17 s on 4 vCPUs (Intel Xeon).", "r²SCAN relaxation, 2 runs (4 atoms, 5 steps): 33 s (2,592 k-points) and 44 s (3,000 k-points) on 16 vCPUs (Intel Xeon).", "r²SCAN single point with band energies (4 atoms, 480 k-points, bands at 372 k-points): 18 s on 4 vCPUs (Intel Xeon).", "Together these used 92 vCPU-minutes."]}}